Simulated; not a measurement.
{"formula": "Hf2TeS6", "space_group": "C2/m", "property": "refractive index and optical absorption", "method": {"name": "r²SCAN+rVV10 by independent particles, moved to HSE06's gap, without excitons, local fields, phonons or spin–orbit coupling", "program": "dft", "known_error": "In our tests on 54 crystals with direct gaps over 1.2 eV, it missed the refractive index measured below the gap by 3% on average, while Abbe numbers were about a quarter too high, and absorption near the edge was often only half the measured."}, "notes": ["Local fields would lower the index and the absorption most for light polarised perpendicular to its layers. In our tests on four layered semiconductors, that index less the one within the layers was 0.2 to 0.6 too high, so a large birefringence may be half the real one, and a small one many times too small or of the wrong sign. If p, d or f levels of Te form a band edge, spin–orbit coupling mixes them, which can brighten a weak or forbidden transition, though not one that parity forbids, and can shrink the spread between polarisations.", "The onsets share the error of HSE06's gap. In our tests on 150 semiconductors to which it gave 1 to 4 eV, HSE06 missed the measured gap by 0.3 eV on average, and was up to about 1 eV too narrow in ionic ones.", "Coordinates of k are in the reciprocal axes of the conventional cell.", "The remaining notes are on the crystal's structure and ground state.", "The gap in r²SCAN+rVV10 is typically 20 to 30% too narrow, by our tests."], "caution": "Some of these results are doubtful; see the notes after them.", "values": {"refractive_index_at_long_wavelengths": 3.09, "electronic_permittivity": 9.52, "refractive_index_at_589_nm": 3.77, "refractive_index_at_589_nm_by_polarisation": {"at 38° from a": 2.99, "along b": 3.91, "at 50° from c": 4.29}, "birefringence_at_long_wavelengths": 0.657, "birefringence_at_589_nm": 1.304, "abbe_number": null, "onset_of_direct_absorption_at_1_per_μm_eV": 2.23, "onset_above_band_gap_eV": 0.48, "onset_of_direct_absorption_at_10_per_μm_eV": 2.44, "direct_absorption_at_589_nm_per_μm": 0.46, "efficiency_of_an_ideal_solar_cell_0.5_μm_thick_by_direct_absorption_percent": 14.9}, "structure": {"cell": {"a": 16.123, "b": 3.676, "c": 7.354, "beta": 102.36}, "sites": [["Hf", "4i", 0.3307, 0, 0.6625], ["Te", "2a", 0, 0, 0], ["S", "4i", 0.1673, 0, 0.0951], ["S", "4i", 0.1698, 0, 0.5785], ["S", "4i", 0.4932, 0, 0.7389]], "relaxed_in": "r²SCAN+rVV10", "starting_structure": "a calculated one from the Alexandria database"}, "ground_state": {"method": "r²SCAN+rVV10", "program": "dft", "energy_above_hull_meV_per_atom": 71, "magnetic_order": "none"}, "notes_on_the_results": {"notes": ["Every transition is moved up by 0.42 eV, which makes the least direct gap 1.96 eV, as in HSE06. The band gap in HSE06 is 1.75 eV, and without phonons nothing is absorbed between the two.", "The transition across r²SCAN+rVV10's least direct gap, at the zone-boundary point k = (1, 0, 0), is forbidden or nearly so: its Kane energy 2|p|²/m is under 0.01 eV. The first transition at that point whose mean Kane energy is 1 eV or more lies 0.78 eV higher.", "Some polarisation reaches 1 per μm at 2.17 eV, and at 2.38 eV all of them do, a spread of 0.21 eV. The first polarisation lies along b and the last at 21° from a, 90° apart.", "Up to 9 eV, the mean ε₂, smoothed, has peaks of 13 at 2.8 eV and 13 at 4.1 eV.", "Light of 589 nm lies above the direct gap, so the index there is the real part of a complex one, which we haven't tested and which can change fast with the wavelength. The mean index rises by 1.0236 from 656 to 486 nm, for an Abbe number of 2.7, which doesn't count, since the crystal absorbs at or near those wavelengths.", "Sunlight (AM1.5G) offers 21.0 mA/cm² above the band gap of 1.75 eV, of which a film 500 nm thick on a mirror, with no reflection at its front, absorbs 11.3 by direct transitions. With only the radiative loss of a perfect absorber with that gap, a film's efficiency would be 14.9%."]}, "run_times": {"this_property": ["HSE06 single point with band energies (9 atoms, 80 k-points, bands at 7 k-points): 42 s on 16 vCPUs (AMD EPYC).", "r²SCAN+rVV10 single point with independent-particle optics, 2 runs (9 atoms, 96 k-points): 30 s (1 k-point for the optics, 26 empty bands) and 8.0 min (50 empty bands) on 4 vCPUs (AMD EPYC).", "Together these used 45 vCPU-minutes."]}}